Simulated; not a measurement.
{"formula": "CaLaCr2O6", "space_group": "Pmn2_1", "property": "spontaneous polarisation and its reversal", "method": {"name": "r²SCAN+U (U = 1 eV on Cr), by the Berry phase along a path from a relaxed non-polar structure, at 0 K", "program": "The DFT code, with our own scripts for that structure, the path, the branch and the barrier", "known_error": "In our tests on 22 ferroelectric phases, the polarisation at 0 K was typically 28% from the one measured at finite temperature and usually too high, by half or more in all five with barriers under 5 meV per atom. At worst it was 6.6 times the measured one in SrBi₂Ta₂O₉ and 3.5 times in Sn₂P₂S₆, or 1.9 and 2.3 times other published values, which we took up only after seeing those misses. No measurement tests the barrier or the field."}, "notes": ["The polarisation is the change from the reference, a non-polar structure halfway to the reversed crystal, on the one branch that the Berry phase follows over 7 points of a path from there to the crystal, which are interpolated and not relaxed. It is the charge that this route carries, and one that moves other atoms, or turns whole molecules, can give another size or the opposite sign.", "The shifts of the crystal's sites run from the reference to the crystal, and are measured from the mean of the O atoms.", "The reference is the top of the path. Another route could be easier.", "References were sought only in the cell of the crystal's magnetic order. An antipolar order that needs a larger cell wasn't tried, and could lie far lower, even below the crystal.", "The remaining notes are on the crystal's structure and ground state.", "In our tests on oxides, the gap in r²SCAN with a U missed measured ones by 0.5 eV on average, and was about as often too wide as too narrow.", "r²SCAN+U can choose the wrong magnetic order, or give one to a crystal that really has none."], "caution": "Some of these results are doubtful; see the notes after them.", "structure": {"cell": {"a": 7.723, "b": 5.372, "c": 5.375}, "sites": [["Ca", "2a", 0, 0.2157, 0], ["La", "2a", 0, 0.7287, 0.4919], ["Cr", "4b", 0.2496, 0.2512, 0.4942], ["O", "2a", 0, 0.2602, 0.5642], ["O", "2a", 0, 0.764, 0.9352], ["O", "4b", 0.2132, 0.4653, 0.2083], ["O", "4b", 0.2189, 0.9705, 0.2732]], "relaxed_in": "r²SCAN+U (U = 1 eV on Cr)", "starting_structure": "a calculated one from the Materials Project"}, "values": {"spontaneous_polarisation_μC_per_cm2": 3.4, "switching_barrier_upper_bound_meV_per_atom": 18.5, "polar_well_depth_upper_bound_meV_per_atom": null, "ideal_switching_field_upper_bound_MV_per_cm": null, "its_components_along_the_axes_μC_per_cm2": {"c": 3.4}, "quanta_between_branches_μC_per_cm2": {"c": 38.6}, "shifts_along_the_polarisation_Å": {"Ca": 0.03, "La": -0.01, "Cr": 0.0, "O1": 0.38, "O2": -0.31, "O3": 0.06, "O4": -0.09}, "reference_band_gap_eV": 0.16, "reference_energy_above_the_crystal_meV_per_atom": null, "reference_structure": {"space_group": "P4_2/m", "cell": {"a": 5.322, "c": 7.854}, "sites": [["Ca", "2c", 0, 0.5, 0], ["La", "2d", 0, 0.5, 0.5], ["Cr", "2e", 0, 0, 0.25], ["Cr", "2f", 0.5, 0.5, 0.25], ["O", "2a", 0, 0, 0], ["O", "2b", 0.5, 0.5, 0], ["O", "8k", 0.1987, 0.2922, 0.2446]]}}, "ground_state": {"method": "r²SCAN+U", "program": "dft", "energy_above_hull_meV_per_atom": 23, "magnetic_order": "antiferromagnetic"}, "notes_on_the_results": {"notes": ["Those differ slightly, which adds to the error of any difference between the runs, and can by itself fail a check.", "Relaxed with its symmetry held, the reference came out 18.5 meV per atom above the crystal. It is given with its own axes, origin and order of sites.", "The ideal field, which is too unsure to be given as a value, came out as 146 MV/cm, from the path's steepest slope of the energy against the polarisation, with the whole crystal turning over at once. Real crystals switch at far lower fields, by moving the walls between domains, if they don't break down first.", "The path has a gap at every point that was calculated.", "With a U this crystal's electrons have several states, which weren't searched again in the reference. That could therefore lie lower, so its energy, the well's depth and the field aren't given as values. Where a reference slides back into the crystal, it is relaxed again from a symmetric filling of the orbitals, which can leave it tens of meV per atom too high.", "The remaining notes are on the crystal's structure and ground state.", "In its magnetic order, a distortion strains the crystal by up to 0.7% and shifts atoms by up to 0.03 Å, which is averaged out in the structure that is given."]}, "run_times": {"this_property": ["r²SCAN+U relaxation, 3 runs (40 atoms, spin-polarised): from 48 s (96 k-points, 2 steps) to 2.8 min (48 k-points, 11 steps) on 16 vCPUs (AMD EPYC), summing to 5.0 min.", "r²SCAN+U single point (40 atoms, 96 k-points, spin-polarised): 62 s on 16 vCPUs (AMD EPYC).", "r²SCAN+U single point with band energies, 2 runs (40 atoms, 96 k-points, spin-polarised): 78 s (bands at 10 k-points) and 3.5 min (bands at 115 k-points) on 16 vCPUs (AMD EPYC).", "r²SCAN+U single point with Berry-phase polarisation, 2 runs (40 atoms, 4×4×4 k-mesh, spin-polarised): 3.7 to 4.3 min each on 16 vCPUs (AMD EPYC).", "r²SCAN+U single point with Berry-phase polarisation, 5 runs (40 atoms, 4×4×4 k-mesh, spin-polarised): 53 to 70 s each on 16 vCPUs (AMD EPYC), summing to 5.2 min.", "Together these used 6.4 vCPU-hours."]}}